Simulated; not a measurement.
{"material": "amorphous Ti₄₇Si₂₇Hf₂₆ oxide", "family": "amorphous high-κ oxides", "design": {"base": "Ti", "second": "Hf", "second_percent": 26, "third": "Si", "third_percent": 27, "fourth": null, "fourth_percent": 0, "nitrogen": 0}, "nominal_atomic_percent": {"Hf": 8.67, "O": 66.67, "Si": 9.0, "Ti": 15.67}, "method": "One cell of this glass, which learned potentials quenched from the melt and DFT then relaxed. One cell's values scatter about the glass's. Springs kept the hot anions from pairing. So fast a quench leaves more disorder than a real glass has, and the composition may really crystallise or unmix. VASP then calculated the cells in r²SCAN+rVV10 at one k-point, without spin. A cell counts as relaxed if no force is over 0.15 eV/Å. A learned potential proposes how the ions follow a strain or a field, and directions in which it slides are pinned. That can leave one cell's modulus a fifth too high. The moduli are Voigt's averages, an upper bound. Neighbours are counted within 1.32 times the cation's usual distance to its three nearest anions, and their means are over the cations. The mean bond length averages each kind of bond's median. The formation energy is from the elements' crystals and molecules, whose runs had their own cutoff and k-meshes, with no correction. The electrons' responses are plain r²SCAN's. The spectrum is of independent electrons on a finer mesh, with the empty bands raised by HSE06's shift. Tauc's line is fitted where α is 30,000 to 200,000 per cm, and no gap is given where it ends well below the cells' lowest transitions. The index is at 633 nm, from ε∞ in a finite field, with that spectrum's dispersion.", "check_against_measurements": {"summary": "Against measurements on dense films and bulk glasses of oxides and oxynitrides, this method's mean error, and its root-mean-square error in a change, were: density 1% low and 5% (45 cases); Young's modulus 18% low and 21% (29 cases); index 1% high and 3% (34 cases); dielectric constant κ 3% low and 37% (76 cases); Tauc gap 13% low and 23% (31 cases, and 1 with no value). Over amorphous materials of all sorts, they were 1% high and 2% for 50 bond lengths, and 1% high and 13% for 53 coordination numbers. No formation energy or thermal conductivity was compared.", "properties": {"density": {"bar": "met", "least_change_taken_as_resolved": "12%"}, "Young's modulus": {"bar": "missed, with an error in a change of 21% (23% among films), against a bar of 11% and 64% for predicting no change", "least_change_taken_as_resolved": "26%"}, "refractive index": {"bar": "missed, with an error in a change of 4.1% among films, against a bar of 3.5% and 19% for predicting no change", "least_change_taken_as_resolved": "7%"}, "dielectric constant κ": {"bar": "missed, with an error in a change of 37% (45% among films), against a bar of 15% and 90% for predicting no change", "least_change_taken_as_resolved": "57%"}, "Tauc gap": {"bar": "missed, with an error in a change of 23%, against a bar of 9% and 39% for predicting no change", "least_change_taken_as_resolved": "26%"}, "mean bond length": {"bar": "missed, with an error in a change of 2.7% among films, against a bar of 2% and 22% for predicting no change", "least_change_taken_as_resolved": "4%"}, "mean coordination number": {"bar": "missed, with an error in a change of 13% (15% among films), against a bar of 10% and 69% for predicting no change", "least_change_taken_as_resolved": "17%"}}}, "atoms_in_the_cell": {"Hf": 8, "O": 66, "Si": 9, "Ti": 16}, "density_g_per_cm3": 4.649, "youngs_modulus_gpa": 99.225, "mean_coordination": 5.121, "mean_bond_length_angstrom": 1.905, "formation_energy_ev_per_atom": -3.272, "static_dielectric_constant": 13.866, "refractive_index": 2.012, "tauc_gap_ev": 4.44, "bulk_modulus_gpa": 72.089, "shear_modulus_gpa": 39.046, "electronic_dielectric_constant": 3.886, "hse06_gap_between_levels_at_gamma_ev": 4.442, "failures": [], "structure_from_the_learned_potential": {"cubic_cell_side_angstrom": 10.805, "positions_angstrom": {"Hf": [[2.618, 6.54, 5.983], [8.049, 10.366, 2.314], [7.837, 8.516, 6.965], [4.044, 0.46, 9.018], [0.128, 6.935, 8.97], [5.047, 10.274, 5.847], [1.351, 1.1, 10.785], [3.626, 7.335, 2.617]], "O": [[6.171, 4.299, 7.845], [5.316, 7.762, 9.524], [5.503, 1.24, 5.159], [4.983, 4.34, 10.183], [6.688, 6.631, 6.265], [1.11, 4.703, 4.508], [10.196, 6.357, 2.967], [9.435, 2.466, 8.518], [3.609, 9.172, 1.842], [1.344, 9.962, 0.627], [2.912, 5.171, 2.996], [7.202, 6.08, 3.578], [7.301, 2.479, 3.463], [3.684, 9.534, 4.636], [3.064, 9.325, 9.217], [7.984, 0.032, 9.775], [3.853, 1.115, 2.493], [0.765, 4.644, 1.112], [8.346, 1.282, 1.303], [10.38, 5.155, 9.622], [1.646, 7.218, 1.724], [10.156, 2.817, 3.678], [8.841, 0.214, 4.045], [8.203, 8.589, 8.962], [8.398, 8.302, 2.964], [7.889, 1.811, 5.933], [9.47, 7.483, 5.232], [2.8, 8.165, 7.118], [4.9, 2.176, 8.603], [0.221, 9.083, 8.539], [1.603, 0.255, 3.634], [1.403, 1.974, 1.743], [0.697, 6.385, 6.753], [9.214, 6.856, 7.583], [2.07, 6.725, 9.341], [10.376, 1.504, 6.082], [1.729, 0.755, 8.526], [6.7, 6.001, 0.612], [7.115, 2.791, 9.888], [0.104, 8.862, 3.297], [0.885, 3.393, 6.926], [1.114, 9.797, 6.02], [1.039, 2.941, 9.752], [6.111, 10.569, 2.289], [4.506, 6.784, 4.698], [2.095, 7.471, 4.276], [9.603, 9.808, 1.05], [3.495, 4.634, 5.602], [5.668, 7.806, 2.67], [3.632, 10.741, 7.107], [6.626, 9.001, 5.187], [5.377, 4.307, 2.036], [9.518, 4.8, 5.748], [3.306, 0.943, 10.796], [10.365, 7.861, 10.658], [2.599, 2.627, 4.087], [6.172, 3.888, 5.091], [10.359, 0.573, 9.87], [4.173, 6.175, 7.442], [8.855, 10.142, 6.533], [4.108, 6.344, 0.939], [5.372, 10.459, 10.342], [9.777, 2.979, 0.422], [8.253, 4.306, 2.083], [6.151, 9.558, 7.662], [7.222, 8.752, 0.645]], "Si": [[6.678, 2.304, 4.988], [5.238, 5.243, 0.683], [9.936, 6.268, 6.27], [2.365, 1.489, 2.948], [9.028, 0.656, 5.609], [9.769, 7.752, 3.651], [2.678, 4.194, 4.283], [0.087, 3.996, 10.581], [5.804, 3.378, 9.154]], "Ti": [[0.286, 2.084, 7.983], [9.019, 2.725, 2.268], [1.847, 9.478, 4.447], [10.653, 3.421, 5.353], [4.532, 10.643, 1.402], [1.763, 9.762, 7.75], [7.141, 7.334, 1.729], [6.474, 9.119, 9.652], [1.049, 5.676, 2.516], [6.777, 4.327, 3.147], [9.537, 9.713, 9.941], [5.455, 5.234, 6.53], [3.566, 7.588, 8.827], [8.598, 1.747, 10.06], [0.403, 8.71, 1.307], [6.195, 7.342, 4.518]]}}, "structure_relaxed_by_dft": {"cubic_cell_side_angstrom": 10.775, "positions_angstrom": {"Hf": [[2.604, 6.489, 5.961], [8.03, 10.337, 2.302], [7.812, 8.469, 6.936], [4.031, 0.456, 8.99], [0.122, 6.919, 8.939], [5.021, 10.239, 5.83], [1.337, 1.103, 10.748], [3.616, 7.331, 2.615]], "O": [[6.17, 4.309, 7.834], [5.299, 7.739, 9.508], [5.491, 1.235, 5.141], [4.937, 4.306, 10.155], [6.669, 6.622, 6.235], [1.149, 4.755, 4.565], [10.16, 6.327, 2.974], [9.423, 2.478, 8.476], [3.59, 9.17, 1.837], [1.342, 9.923, 0.575], [2.913, 5.143, 2.989], [7.187, 6.06, 3.573], [7.319, 2.469, 3.461], [3.669, 9.492, 4.61], [3.06, 9.295, 9.181], [7.954, 0.036, 9.742], [3.81, 1.138, 2.502], [0.784, 4.64, 1.106], [8.333, 1.28, 1.288], [10.335, 5.147, 9.589], [1.64, 7.199, 1.736], [10.173, 2.856, 3.659], [8.841, 0.222, 4.028], [8.184, 8.568, 8.937], [8.355, 8.28, 2.966], [7.88, 1.801, 5.938], [9.431, 7.468, 5.234], [2.799, 8.136, 7.081], [4.899, 2.162, 8.553], [0.214, 9.053, 8.527], [1.563, 0.221, 3.615], [1.348, 1.957, 1.744], [0.683, 6.383, 6.757], [9.16, 6.824, 7.576], [2.058, 6.697, 9.307], [10.371, 1.504, 6.057], [1.717, 0.747, 8.52], [6.666, 5.964, 0.602], [7.095, 2.79, 9.871], [0.089, 8.833, 3.289], [0.922, 3.397, 6.902], [1.08, 9.765, 6.011], [1.054, 2.945, 9.72], [6.089, 10.548, 2.282], [4.478, 6.782, 4.675], [2.075, 7.447, 4.266], [9.583, 9.78, 1.049], [3.546, 4.597, 5.584], [5.66, 7.777, 2.638], [3.59, 10.715, 7.076], [6.608, 8.985, 5.171], [5.362, 4.264, 2.037], [9.492, 4.777, 5.733], [3.294, 0.959, 10.764], [10.326, 7.825, 10.645], [2.492, 2.607, 4.113], [6.183, 3.88, 5.079], [10.311, 0.584, 9.842], [4.155, 6.157, 7.408], [8.837, 10.101, 6.521], [4.08, 6.32, 0.95], [5.353, 10.429, 10.322], [9.762, 2.973, 0.406], [8.256, 4.292, 2.058], [6.115, 9.527, 7.64], [7.228, 8.743, 0.646]], "Si": [[6.676, 2.296, 4.98], [5.2, 5.209, 0.688], [9.896, 6.245, 6.266], [2.31, 1.475, 2.951], [9.02, 0.648, 5.6], [9.726, 7.727, 3.648], [2.689, 4.17, 4.285], [0.097, 3.998, 10.545], [5.785, 3.369, 9.127]], "Ti": [[0.306, 2.096, 7.964], [9.033, 2.712, 2.249], [1.826, 9.429, 4.444], [10.648, 3.413, 5.345], [4.51, 10.645, 1.399], [1.766, 9.731, 7.722], [7.134, 7.305, 1.692], [6.456, 9.106, 9.619], [1.05, 5.658, 2.523], [6.784, 4.314, 3.125], [9.515, 9.676, 9.904], [5.452, 5.212, 6.502], [3.563, 7.548, 8.791], [8.577, 1.749, 10.03], [0.414, 8.684, 1.297], [6.166, 7.337, 4.483]]}}, "run_times": ["melt and quench on the learned potential PET-MAD-S 1.6 (with VASP's single points, to correct its pressure), 6 runs (99 to 102 atoms): 4,249 to 7,494 s each on 4 vCPUs (AMD EPYC, Intel Xeon).", "r²SCAN+rVV10 relaxation in VASP, 6 runs (99 to 102 atoms): 353 to 736 s each on 16 vCPUs (AMD EPYC, Intel Xeon).", "r²SCAN response to a field in VASP, 4 runs (99 to 102 atoms): 2,179 to 3,079 s each on 16 vCPUs (AMD EPYC).", "r²SCAN+rVV10 force constants in VASP, 4 runs (99 to 102 atoms): 551 to 1,633 s each on 16 vCPUs (AMD EPYC, Intel Xeon).", "r²SCAN+rVV10 elastic constants in VASP, 6 runs (99 to 102 atoms): 877 to 2,487 s each on 16 vCPUs (AMD EPYC, Intel Xeon).", "HSE06 levels in VASP, 4 runs (99 to 102 atoms): 169 to 292 s each on 16 vCPUs (AMD EPYC, Intel Xeon).", "r²SCAN optical spectrum in VASP, 4 runs (99 to 102 atoms): 662 to 1,030 s each on 16 vCPUs (AMD EPYC)."]}